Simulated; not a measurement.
{"material": "Ca5Si3", "space_group": "I4/mcm (140)", "method": "Plane-wave PAW DFT in our DFT code, on a perfect, fully ordered crystal, which may really be disordered, or stable only at another pressure or temperature. The main method, r²SCAN, relaxed it at 0 K within its space group, and searched its primitive cell for a lower electronic or magnetic state. Its Fermi surface is in r²SCAN, PBEsol, LAK (the meta-GGA of Lebeda, Aschebrock and Kümmel) and HSE06, all from that structure and any moments, with no further search. Spin–orbit coupling is left out unless it's named. The interpolated bands were cut into sheets at a row of energies, for a thermal mean at 295 K, and Chambers's formula was summed over the electrons' semiclassical orbits on them, without magnetic breakdown. Except in any section on phonons, the scattering isn't calculated. Every state is assumed to have either the same mean free path λ or the same relaxation time, whose size then cancels from the weak-field Hall coefficient. In PBEsol the sheets are the program's coarser ones, since the run with the usual ones failed. The Hall tensors for assumed scattering in PBEsol, at 295 K, and any bands' parts of them, come instead from further runs, in which our own code summed the weak-field limit of Chambers's formula over the sheets' triangles, with no orbits. Those sheets were cut at the usual accuracy.", "definitions": "The Hall tensor R is that of E = (R B) × J, and is negative for electrons. Its mean is a third of its trace. The Hall density is 1/|eR|, from that mean, and counts the carriers only for a single round pocket. ρλ is the resistivity times an equal path, and its mean is that of the mean conductivity. The Hall mobility is the size of the mean R over the mean resistivity, so in an anisotropic metal it mixes directions. It's left out where the anisotropy is extreme, or puts it above the mobility for every choice of axes. The ballistic conductance is per area of the named plane. x lies along a, y in the plane of a and b, and z at right angles to both.", "tests": "Our tests, as shares of a Hall tensor's largest component (or of 0.5e-10 m³/C, if that is more), for assumed scattering: in the main method, finer meshes and sheets moved about 4,000 metals' tensors at 0 K by a median 0.3%, about one in 100 by over 10%, and the worst by 56%. Our own sum over the triangles stands in for the orbits where the usual sheets failed, where ρλ differs over tenfold between directions, or where the tensors at 0 and 295 K lie very far apart. In PBEsol, VASP with BoltzTraP2 repeated 131 cells of up to 8 atoms within a median 2.5% for equal paths and 5% for equal times, though a tenth were over about 20% off, and the worst 73%. The finer settings moved the mean transverse magnetoresistance at 100 T nm by a median 0.3% of itself and up to 20%, where it's over 0.001%. HSE06's k-mesh is twice as coarse as the others', and neither it nor the phonons' meshes were tested.", "lab_check": "Our Hall coefficients missed their lab check, which was fixed beforehand for equal paths. In 15 nonmagnetic compounds at room temperature, two of them silicides and none an aluminide, the main method's differed from the measured ones by a median 59%, with one sign wrong, and 5 of 14 elements' signs were wrong too. For equal times the compounds' differed by 57%, with no sign wrong. With the phonons' own scattering they differed by 39%, with no sign wrong, in the 14 that gave a value. Most of the measurements are of films or were read off figures, and three doubtful ones were left out. Other studies of three of our worst misses, which we looked for only afterwards, differ from those used by up to tenfold and lie nearer to ours, so these figures may overstate our errors up to twofold.", "series": ["The Ca–Si system: Hall coefficients", "Crystals in I4/mcm with 2+4 Si and 2+8 X in the primitive cell: Hall coefficients", "Crystals in I4/mcm with 2+8 Ca and 2+4 X in the primitive cell: Hall coefficients"], "doubts": ["Some of these results are doubtful; see the notes after them."], "with_the_phonons'_scattering": "Its phonons weren't calculated, so its stability is unchecked too.", "Hall_coefficient_at_295_K_for_assumed_scattering_1e-10_m3_C": {"r²SCAN": {"equal_mean_free_paths": {"field along a": 29.1, "field along c": -49.7, "mean": 2.83}, "equal_relaxation_times": {"field along a": -143.0, "field along c": -209.0, "mean": -165.0}}, "PBEsol": {"equal_mean_free_paths": {"field along a": 29.4, "field along c": -33.1, "mean": 8.53}, "equal_relaxation_times": {"field along a": -54.0, "field along c": -107.0, "mean": -71.8}}, "LAK": {"equal_mean_free_paths": {"field along a": 6.06, "field along c": -122.0, "mean": -36.8}, "equal_relaxation_times": {"field along a": -276.0, "field along c": -374.0, "mean": -309.0}}, "HSE06": {"equal_mean_free_paths": {"field along a": 45.5, "field along c": -114.0, "mean": -7.55}, "equal_relaxation_times": {"field along a": -221.0, "field along c": -356.0, "mean": -266.0}}}, "its_mean_for_equal_paths": {"sign": "The methods disagree on its sign.", "range_across_methods_1e-10_m3_C": 45.3, "as_percent_of_their_mean_size": 330.0, "equal_times_give_the_opposite_sign_in": ["r²SCAN", "PBEsol"]}, "from_that_mean": {"LAK": {"sign": "as of electrons", "Hall_density_1e22_per_cm3": 0.17, "Hall_density_per_atom": 0.0457, "Hall_mobility_for_each_nm_of_path_cm2_V_s": 1.55}}, "by_band_in_r²SCAN_for_equal_paths": {"about": "The bands near the Fermi level, upwards in energy, but for those with next to no part. Two that a screw axis sticks together on a face of the zone count as one.", "bands": [{"percent_of_the_conductivity": 1.0, "part_of_the_mean_Hall_coefficient_1e-10_m3_C": 2.05}, {"percent_of_the_conductivity": 4.3, "part_of_the_mean_Hall_coefficient_1e-10_m3_C": 8.19}, {"percent_of_the_conductivity": 44.4, "part_of_the_mean_Hall_coefficient_1e-10_m3_C": 70.0}, {"percent_of_the_conductivity": 50.0, "part_of_the_mean_Hall_coefficient_1e-10_m3_C": -76.0}, {"percent_of_the_conductivity": 0.3, "part_of_the_mean_Hall_coefficient_1e-10_m3_C": -1.46}]}, "magnetoresistance": {"about": "The rise of the resistivity in a field, in % and to no finer than 0.001, for equal paths. It depends only on the field times the path. A mean is over fields and currents along x, y and z. These values have no lab check.", "transverse_mean": {"r²SCAN": {"100 T nm": 2.6, "1000 T nm": 110.0}, "PBEsol": {"100 T nm": 2.9, "1000 T nm": 89.0}, "LAK": {"100 T nm": 2.7, "1000 T nm": 120.0}, "HSE06": {"100 T nm": 2.5, "1000 T nm": 140.0}}, "longitudinal_mean": {"r²SCAN": {"100 T nm": 0.62, "1000 T nm": 7.2}, "PBEsol": {"100 T nm": 0.96, "1000 T nm": 12.0}, "LAK": {"100 T nm": 0.51, "1000 T nm": 6.3}, "HSE06": {"100 T nm": 0.4, "1000 T nm": 4.5}}, "in_r²SCAN_at_100_T_nm": {"field along x": {"current along x": 0.68, "current along y": 2.2, "current along z": 3.3}, "field along y": {"current along x": 2.2, "current along y": 0.68, "current along z": 3.3}, "field along z": {"current along x": 2.4, "current along y": 2.4, "current along z": 0.51}}}, "Fermi_surface": {"r²SCAN": {"rho_lambda_1e-16_ohm_m2": {"along a": 147.0, "along c": 155.0, "mean": 150.0}, "mean_speed_1e5_m_s": 2.25, "ballistic_conductance_1e15_S_m2": {"(001)": 0.0484, "(100)": 0.0497, "(110)": 0.0506, "(101)": 0.0504, "(111)": 0.0508}}, "PBEsol": {"rho_lambda_1e-16_ohm_m2": {"along a": 91.8, "along c": 103.0, "mean": 95.2}, "mean_speed_1e5_m_s": 2.09, "ballistic_conductance_1e15_S_m2": {"(001)": 0.074, "(100)": 0.078, "(110)": 0.0812, "(101)": 0.0793, "(111)": 0.0809}}, "LAK": {"rho_lambda_1e-16_ohm_m2": {"along a": 228.0, "along c": 259.0, "mean": 237.0}, "mean_speed_1e5_m_s": 2.12, "ballistic_conductance_1e15_S_m2": {"(001)": 0.0293, "(100)": 0.032, "(110)": 0.0322, "(101)": 0.032, "(111)": 0.0322}}, "HSE06": {"rho_lambda_1e-16_ohm_m2": {"along a": 226.0, "along c": 184.0, "mean": 210.0}, "mean_speed_1e5_m_s": 2.58, "ballistic_conductance_1e15_S_m2": {"(001)": 0.0385, "(100)": 0.0337, "(110)": 0.0342, "(101)": 0.0351, "(111)": 0.0348}}}, "at_0_K": {"Hall_coefficient_1e-10_m3_C": {"r²SCAN": {"equal_mean_free_paths": {"field along a": 97.5, "field along c": 33.6, "mean": 76.2}, "equal_relaxation_times": {"field along a": -113.0, "field along c": -242.0, "mean": -156.0}}, "PBEsol": {"equal_mean_free_paths": {"field along a": 50.5, "field along c": 3.89, "mean": 35.0}, "equal_relaxation_times": {"field along a": -20.8, "field along c": -119.0, "mean": -53.5}}, "LAK": {"equal_mean_free_paths": {"field along a": 226.0, "field along c": 25.3, "mean": 159.0}, "equal_relaxation_times": {"field along a": -243.0, "field along c": -577.0, "mean": -355.0}}, "HSE06": {"equal_mean_free_paths": {"field along a": 136.0, "field along c": -58.5, "mean": 71.3}, "equal_relaxation_times": {"field along a": -209.0, "field along c": -414.0, "mean": -277.0}}}, "largest_change_of_a_component_with_finer_meshes_and_sheets_in_r²SCAN": {"equal_mean_free_paths": {"1e-10_m3_C": 0.2, "percent_of_the_largest_component": 0.2}, "equal_relaxation_times": {"1e-10_m3_C": 0.058, "percent_of_the_largest_component": 0.0}}}, "copper_calculated_likewise": {"Hall_coefficient_at_295_K_1e-10_m3_C": {"with_the_phonons'_scattering": {"r²SCAN": -0.399, "PBEsol": -0.389, "RPBE": -0.477}, "equal_mean_free_paths": {"r²SCAN": -0.357, "PBEsol": -0.358, "LAK": -0.35, "HSE06": -0.375}, "equal_relaxation_times": {"r²SCAN": -0.452, "PBEsol": -0.453, "LAK": -0.444, "HSE06": -0.472}}, "transverse_magnetoresistance_at_100_T_nm_percent": {"r²SCAN": 0.027, "PBEsol": 0.027, "LAK": 0.027, "HSE06": 0.028}}, "structure_in_r²SCAN": {"conventional_cell": {"lengths_A": [7.6416, 7.6416, 14.7544], "angles_deg": [90.0, 90.0, 90.0]}, "primitive_vectors_A": [[-3.8208, 3.8208, 7.3772], [3.8208, -3.8208, 7.3772], [3.8208, 3.8208, -7.3772]], "fractional_sites": [["Ca", 0.0, 0.0, 0.0], ["Ca", 0.5, 0.5, 0.0], ["Ca", 0.8201, 0.3201, 0.8614], ["Ca", 0.4587, 0.9587, 0.1386], ["Ca", 0.3201, 0.4587, 0.5], ["Ca", 0.9587, 0.8201, 0.5], ["Ca", 0.0413, 0.1799, 0.5], ["Ca", 0.6799, 0.5413, 0.5], ["Ca", 0.5413, 0.0413, 0.8614], ["Ca", 0.1799, 0.6799, 0.1386], ["Si", 0.25, 0.25, 0.0], ["Si", 0.75, 0.75, 0.0], ["Si", 0.8879, 0.3879, 0.2758], ["Si", 0.1121, 0.6121, 0.7242], ["Si", 0.3879, 0.1121, 0.5], ["Si", 0.6121, 0.8879, 0.5]]}, "notes_on_the_results": {"doubts": ["In r²SCAN the search found a spin-polarised state 0.1 meV an atom lower, with next to no net moment on any atom. It wasn't taken, so the values are those of the state without spin. r²SCAN tends to overstate metals' magnetism, so the real crystal may have no such state.", "In LAK and HSE06 its Fermi surface is small, so a slight shift of its bands or slight doping could change these values greatly.", "The mean Hall coefficient's sign depends on the scattering: r²SCAN's for equal paths is the opposite of that for equal times, and so may be wrong.", "In r²SCAN its bands' parts of the mean Hall coefficient for equal paths nearly cancel, so unequal scattering could change even its sign."]}, "run_times": ["r²SCAN relaxation of the crystal, with a search for lower electronic states, in our DFT code (16 atoms): 956 s on 32 vCPUs (AMD EPYC).", "r²SCAN Fermi sheets at 295 K, with their orbits in a magnetic field, in our DFT code (16 atoms): 457 s on 16 vCPUs (AMD EPYC).", "r²SCAN Fermi sheets at 0 K, with their orbits in a magnetic field, in our DFT code, 2 runs (16 atoms): 135 to 136 s each on 16 vCPUs (Intel Xeon).", "PBEsol Fermi sheets at 295 K, with their orbits in a magnetic field, in our DFT code, in which at least one calculation stopped for want of memory: 168 s on 16 vCPUs (Intel Xeon).", "PBEsol Fermi sheets at 295 K, with their orbits in a magnetic field, in our DFT code (16 atoms): 76 s on 16 vCPUs (Intel Xeon).", "PBEsol Fermi sheets at 0 K, with their orbits in a magnetic field, in our DFT code (16 atoms): 60 s on 16 vCPUs (Intel Xeon).", "LAK Fermi sheets at 295 K, with their orbits in a magnetic field, in our DFT code (16 atoms): 486 s on 16 vCPUs (Intel Xeon).", "LAK Fermi sheets at 0 K, with their orbits in a magnetic field, in our DFT code (16 atoms): 121 s on 16 vCPUs (Intel Xeon).", "HSE06 Fermi sheets at 295 K, with their orbits in a magnetic field, in our DFT code (16 atoms): 240 s on 16 vCPUs (AMD EPYC).", "HSE06 Fermi sheets at 0 K, with their orbits in a magnetic field, in our DFT code (16 atoms): 215 s on 16 vCPUs (Intel Xeon).", "PBEsol Fermi sheets at 295 K, for the sum over their triangles, in our DFT code (16 atoms): 282 s on 16 vCPUs (AMD EPYC)."]}